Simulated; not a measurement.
{"formula": "C5H7I3N2", "space_group": "P-1", "property": "electric field gradients and quadrupole couplings", "method": {"name": "r²SCAN+rVV10", "program": "dft", "known_error": "In our tests on 74 crystals, 83 quadrupole couplings of various elements lay typically 10% from the measured ones, and within 25% four times in five, though small ones can be far off."}, "notes": ["The gradients are for atoms at rest. Vzz is the tensor's principal value of largest size. A coupling is the size of eQVzz/h, for the isotope's tabulated quadrupole moment Q (Stone, IAEA, INDC(NDS)-0833, 2021). A site's number counts its element's sites in the structure's order.", "Spin–orbit coupling is left out, which can move the gradients at and beside I. In our tests it moved some heavy elements' by next to nothing, and Bi's in Bi₂Se₃ by over half.", "Our tests had no ²H, and no ¹⁴N in a molecule. Where water or a CH₃, NH₃ or NH₄ group turns, a measured coupling is an average, and can be far smaller.", "The remaining notes are on the crystal's structure and ground state.", "With spin–orbit coupling a gap in r²SCAN+rVV10 is usually too narrow, so it needn't be nearer the real one than the gap without."], "caution": "The crystal's structure or ground state is in some doubt; see the notes after the results.", "values": {"sites": {"C1": {"Vzz_1e21_V_per_m2": 1.9, "asymmetry": 0.78}, "C2": {"Vzz_1e21_V_per_m2": -3.62, "asymmetry": 0.5}, "C3": {"Vzz_1e21_V_per_m2": -2.76, "asymmetry": 0.66}, "C4": {"Vzz_1e21_V_per_m2": 4.31, "asymmetry": 0.08}, "C5": {"Vzz_1e21_V_per_m2": 2.26, "asymmetry": 0.17}, "H1": {"Vzz_1e21_V_per_m2": 2.82, "asymmetry": 0.09, "isotope": "2H", "quadrupole_coupling_size_MHz": 0.195, "highest_NQR_line_MHz": 0.151}, "H2": {"Vzz_1e21_V_per_m2": 2.76, "asymmetry": 0.09, "isotope": "2H", "quadrupole_coupling_size_MHz": 0.191, "highest_NQR_line_MHz": 0.147}, "H3": {"Vzz_1e21_V_per_m2": 3.22, "asymmetry": 0.18, "isotope": "2H", "quadrupole_coupling_size_MHz": 0.222, "highest_NQR_line_MHz": 0.177}, "H4": {"Vzz_1e21_V_per_m2": 2.79, "asymmetry": 0.03, "isotope": "2H", "quadrupole_coupling_size_MHz": 0.193, "highest_NQR_line_MHz": 0.146}, "H5": {"Vzz_1e21_V_per_m2": 3.47, "asymmetry": 0.19, "isotope": "2H", "quadrupole_coupling_size_MHz": 0.24, "highest_NQR_line_MHz": 0.191}, "H6": {"Vzz_1e21_V_per_m2": 2.88, "asymmetry": 0.07, "isotope": "2H", "quadrupole_coupling_size_MHz": 0.199, "highest_NQR_line_MHz": 0.153}, "H7": {"Vzz_1e21_V_per_m2": 3.52, "asymmetry": 0.19, "isotope": "2H", "quadrupole_coupling_size_MHz": 0.243, "highest_NQR_line_MHz": 0.194}, "N1": {"Vzz_1e21_V_per_m2": -4.76, "asymmetry": 0.4, "isotope": "14N", "quadrupole_coupling_size_MHz": 2.35, "highest_NQR_line_MHz": 2.0}, "N2": {"Vzz_1e21_V_per_m2": -8.1, "asymmetry": 0.3, "isotope": "14N", "quadrupole_coupling_size_MHz": 4.01, "highest_NQR_line_MHz": 3.31}, "I1": {"Vzz_1e21_V_per_m2": 69.7, "asymmetry": 0.11, "Vzz_axis": "towards a neighbouring I", "isotope": "127I", "quadrupole_coupling_size_MHz": 1159, "highest_NQR_line_MHz": 347}, "I2": {"Vzz_1e21_V_per_m2": 141, "asymmetry": 0.02, "Vzz_axis": "towards a neighbouring I", "isotope": "127I", "quadrupole_coupling_size_MHz": 2347, "highest_NQR_line_MHz": 704}, "I3": {"Vzz_1e21_V_per_m2": 64.9, "asymmetry": 0.07, "Vzz_axis": "towards a neighbouring I", "isotope": "127I", "quadrupole_coupling_size_MHz": 1079, "highest_NQR_line_MHz": 323}}}, "structure": {"cell": {"a": 8.074, "b": 8.908, "c": 9.164, "alpha": 118.05, "beta": 91.47, "gamma": 109.59}, "sites": [["C", "2i", 0.0356, 0.1025, 0.3234], ["C", "2i", 0.0488, 0.815, 0.0272], ["C", "2i", 0.1016, 0.0758, 0.7477], ["C", "2i", 0.1751, 0.1315, 0.2444], ["C", "2i", 0.1844, 0.9856, 0.0945], ["H", "2i", 0.0278, 0.2135, 0.4399], ["H", "2i", 0.0414, 0.6936, 0.9118], ["H", "2i", 0.1876, 0.3417, 0.9477], ["H", "2i", 0.2796, 0.2693, 0.2993], ["H", "2i", 0.2552, 0.0145, 0.5732], ["H", "2i", 0.2952, 1.0059, 0.0326], ["H", "2i", 0.3372, 0.246, 0.7324], ["N", "2i", 0.0901, 0.2115, 0.8954], ["N", "2i", 0.2399, 0.1169, 0.6778], ["I", "2i", 0.2481, 0.6966, 0.3137], ["I", "2i", 0.3141, 0.6576, 0.6071], ["I", "2i", 0.4103, 0.6265, 0.9021]], "relaxed_in": "r²SCAN+rVV10", "starting_structure": "a measured one from the Crystallography Open Database"}, "ground_state": {"method": "r²SCAN+rVV10", "program": "dft", "energy_above_hull_meV_per_atom": 168, "magnetic_order": "none"}, "notes_on_the_results": {"notes": ["By Löwdin's projections, I1's p orbital along the axis of Vzz holds 1.45 electrons, and the two across it 1.94 each on average; I2's p orbital along the axis of Vzz holds 1.09 electrons, and the two across it 1.97 each on average; I3's p orbital along the axis of Vzz holds 1.49 electrons, and the two across it 1.94 each on average. These counts move charge from anions to cations, so they compare only between sites with like neighbours, and to about 0.03 electron. In our tests such counts followed large changes of a gradient, but not always those of about 10%.", "The remaining notes are on the crystal's structure and ground state.", "In our tests on crystals of molecules, so narrow a gap in r²SCAN+rVV10 was typically 25 to 40% narrower than HSE06's, which may itself be too narrow."]}, "run_times": {"this_property": ["r²SCAN+rVV10 single point with electric field gradients (34 atoms, 80 k-points): 19 s on 16 vCPUs (AMD EPYC).", "r²SCAN+rVV10 single point (34 atoms, 80 k-points): 31 s on 16 vCPUs (AMD EPYC).", "Together these used 13 vCPU-minutes."]}}